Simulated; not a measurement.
{"formula": "Ca2AuGe2", "space_group": "C2/m", "property": "orbital make-up of the electronic states", "method": {"name": "r²SCAN, with Löwdin's projections of the states", "program": "our DFT code", "known_error": "In our tests on 61 crystals, our DFT code and VASP agreed within 0.05 eV on a centre and 1 point on a share nine times in ten, but another choice of orbitals often changes a share by 10 to 60% of itself, and typically moves a centre by 0.1 eV, or by 0.3 for an early metal's d and 0.7 for a metal's p."}, "notes": ["Our DFT code projects the states on free atoms' orbitals, made orthogonal by Löwdin's method, and our own script averages over energy, so counts and shares are approximate.", "A shell's centre is the mean energy of the middle 80% of its filled states, over all its element's atoms, and its marks are the means around their 10% and 90% points. Its count includes its share of the bonds, so a formally empty shell has one too.", "Energies are from the Fermi level, and states are counted down to −12 eV, or −17 for Ge 4s and Ge 4p. A shell may have gaps between its marks, so its centre is a mean and needn't be a level. Weight in a distant band can pull a mark far out, and the centre too.", "Densities of states are of both spins, and are converged to about 5%, except beside narrow peaks and in dips. Those at the Fermi level are averaged over about 0.1 eV, so beside a steep edge they take in its tail.", "The rest of the states lies in shells that aren't named, such as most elements' outer s, or in no orbital, as between the atoms. Most metals' empty p shells aren't projected on, so their neighbours' counts and shares take in part of that weight.", "The empty d shell of Ca is projected on for the shares, and not for the counts.", "The d shell of Ca is wide enough to take in part of the neighbours' states, so its weight at the Fermi level can be too high.", "These states are calculated without spin–orbit coupling, which would split Au 5d."], "values": {"filled_shells": {"Au 5d": {"electrons_per_atom": 9.7, "centre_eV": -5.02, "lower_mark_eV": -5.8, "upper_mark_eV": -3.9}, "Ge 4s": {"electrons_per_atom": 1.6, "centre_eV": -8.43, "lower_mark_eV": -10.4, "upper_mark_eV": -3.4}, "Ge 4p": {"electrons_per_atom": 3.6, "centre_eV": -2.42, "lower_mark_eV": -6.0, "upper_mark_eV": -0.6}}, "states_at_the_fermi_level_per_eV_per_atom": 0.29, "mean_states_per_eV_per_atom_in_ranges_from_the_fermi_level": {"−1.5 to 0 eV": 0.48, "−0.3 to 0 eV": 0.34, "0 to 0.3 eV": 0.24, "0 to 1.5 eV": 0.34}, "shares_at_the_fermi_level_percent": {"Ge 4p": 52, "Ca 3d": 30, "Au 5d": 6, "Ge 4s": 2, "the rest": 10}, "states_at_the_fermi_level_per_eV_per_atom_of_its_element": {"Ca 3d": 0.22, "Au 5d": 0.091, "Ge 4s": 0.014, "Ge 4p": 0.38}}, "structure": {"cell": {"a": 10.72, "b": 4.467, "c": 10.757, "beta": 118.54}, "sites": [["Ca", "4i", 0.0231, 0, 0.3315], ["Ca", "4i", 0.1895, 0, 0.108], ["Au", "4i", 0.2662, 0, 0.6632], ["Ge", "4i", 0.3671, 0, 0.4423], ["Ge", "4i", 0.4813, 0, 0.1083]], "relaxed_in": "r²SCAN", "starting_structure": "a calculated one from the Alexandria database"}, "ground_state": {"method": "r²SCAN", "program": "our DFT code", "energy_above_hull_meV_per_atom": 11, "magnetic_order": "none"}, "notes_on_the_results": {"notes": ["Within 1.5 eV of the Fermi level the density of states, per eV and atom and averaged over about 0.1 eV, is highest (0.71) at +1.25 eV. Within 1.5 eV of the Fermi level it is lowest (0.16) at +0.70 eV."]}, "run_times": {"this_property": ["Our DFT code, r²SCAN single point with density of states, 2 runs (10 atoms, 9×9×9 k-mesh, 16×16×16 k-mesh for the density of states): 77 to 94 s each on 16 vCPUs (AMD EPYC).", "Of these, the runs added for the analysis of the shells (methods run: r²SCAN) used 21 vCPU-minutes.", "Of these, the runs added for the analysis of the Fermi level (methods run: r²SCAN) used 25 vCPU-minutes.", "A calculation may also rest on runs that weren't added for it."]}}